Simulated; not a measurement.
{"formula": "RbAc5Se8", "space_group": "I-4", "property": "orbital make-up of the electronic states", "method": {"name": "r²SCAN+rVV10, with Löwdin's projections of the states", "program": "our DFT code", "known_error": "In our tests on 61 crystals, our DFT code and VASP agreed within 0.05 eV on a centre and 1 point on a share nine times in ten, but another choice of orbitals often changes a share by 10 to 60% of itself, and typically moves a centre by 0.1 eV, or by 0.3 for an early metal's d and 0.7 for a metal's p."}, "notes": ["Our DFT code projects the states on free atoms' orbitals, made orthogonal by Löwdin's method, and our own script averages over energy, so counts and shares are approximate.", "A shell's centre is the mean energy of the middle 80% of its filled states, over all its element's atoms, and its marks are the means around their 10% and 90% points. Its count includes its share of the bonds, so a formally empty shell has one too.", "Energies are from the valence-band top, and states are counted down to −12 eV, or −17 for Rb 4p, Ac 6d and Se 4p. A shell may have gaps between its marks, so its centre is a mean and needn't be a level. Weight in a distant band can pull a mark far out, and the centre too.", "The shares of the highest filled and the lowest empty state are means over any states that are degenerate with them. Those within 0.3 eV can differ, since a flatter band nearby can outweigh that state.", "The rest of the states lies in shells that aren't named, such as most elements' outer s, or in no orbital, as between the atoms. Most metals' empty p shells aren't projected on, so their neighbours' counts and shares take in part of that weight.", "The d shell of Ac is wide enough to take in part of the neighbours' states, so its weight in the filled states can be too high.", "The f shell of Ac is empty in the free atom, so its count is mixed in from other states, and its weight in the filled states depends much on the projection.", "r²SCAN puts the empty f levels of Ac too low, so their share of the lowest empty states can be too high.", "These states are calculated without spin–orbit coupling, which would split Rb 4p and Se 4p.", "The remaining notes are on the crystal's structure and ground state.", "The gap in r²SCAN+rVV10 is typically 20 to 30% too narrow, by our tests.", "With spin–orbit coupling a gap in r²SCAN+rVV10 is usually too narrow, so it needn't be nearer the real one than the gap without."], "values": {"filled_shells": {"Rb 4p": {"electrons_per_atom": 6.0, "centre_eV": -9.81, "lower_mark_eV": -10.2, "upper_mark_eV": -9.8}, "Ac 6d": {"electrons_per_atom": 1.8, "centre_eV": null, "lower_mark_eV": null, "upper_mark_eV": -0.7}, "Ac 5f": {"electrons_per_atom": 0.5, "centre_eV": -2.57, "lower_mark_eV": -11.3, "upper_mark_eV": -0.3}, "Se 4p": {"electrons_per_atom": 4.6, "centre_eV": -1.58, "lower_mark_eV": -3.0, "upper_mark_eV": -0.4}}, "shares_within_0.3_eV_of_the_valence_band_top_percent": {"Se 4p": 83, "Ac 6d": 8, "Ac 5f": 6, "the rest": 3}, "shares_within_0.3_eV_of_the_conduction_band_bottom_percent": {"Ac 6d": 74, "Ac 5f": 11, "Se 4p": 9, "the rest": 6}, "shares_of_the_highest_filled_state_percent": {"Se 4p": 87, "Ac 5f": 5, "Ac 6d": 5, "the rest": 2}, "shares_of_the_lowest_empty_state_percent": {"Ac 6d": 75, "Ac 5f": 11, "Se 4p": 8, "the rest": 6}}, "structure": {"cell": {"a": 9.452, "c": 9.362}, "sites": [["Rb", "2a", 0, 0, 0], ["Ac", "2c", 0, 0.5, 0.25], ["Ac", "8g", 0.1314, 0.2524, 0.6289], ["Se", "8g", 0.075, 0.1801, 0.3097], ["Se", "8g", 0.0792, 0.3355, 0.9498]], "relaxed_in": "r²SCAN+rVV10", "starting_structure": "a calculated one from the Alexandria database"}, "ground_state": {"method": "r²SCAN+rVV10", "program": "our DFT code", "energy_above_hull_meV_per_atom": 0, "magnetic_order": "none"}, "notes_on_the_results": {"notes": ["Part of Ac 6d lies far down, among the s bands, which pull its lower mark down to −11.8 eV, and can pull its centre too, which comes out at −3.20 eV, so neither is given as a value.", "The highest energy at which Rb 4p holds most of the states is −9.76 eV, and the next band begins 6.20 eV above that."]}, "run_times": {"this_property": ["Our DFT code, r²SCAN+rVV10 single point with density of states (14 atoms, 4×4×4 k-mesh, 9×9×9 k-mesh for the density of states): 3.4 min on 16 vCPUs (Intel Xeon)."]}}